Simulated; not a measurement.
{"formula": "MgMoO4", "space_group": "P2/c", "property": "point defect", "of": {"defect": "O vacancy", "site": ["O", "4g", 0.2836, 0.3931, 0.0591]}, "method": {"name": "r²SCAN supercell at one k-point, searched from several starting structures in PBEsol, corrected for its size, and set against HSE06's band edges", "program": "VASP 6.6.1, with our DFT code for the band edges and the permittivity, and pydefect 0.10.1 for the correction", "known_error": "Seven anion vacancies' levels were 0.6 eV from measured ones on average; formation energies were 0.5 eV off for Schottky and Frenkel pairs, nearly all in halides, and a like calculation of neutral oxygen vacancies was 0.8 eV off."}, "notes": ["In such a compound of Mo, HSE06's gap may be too wide as well as too narrow, and the levels' depths err with it. The edges' error also passes into the formation energies of charged states, and of those with a shallow or localised carrier.", "The remaining notes are on the crystal's structure and ground state.", "The gap in r²SCAN is typically 20 to 30% too narrow, by our tests."], "caution": "Some of these results are doubtful; see the notes after them.", "structure": {"cell": {"a": 4.691, "b": 5.701, "c": 4.884, "beta": 89.98}, "sites": [["Mg", "2e", 0, 0.177, 0.25], ["Mo", "2f", 0.5, 0.6895, 0.25], ["O", "4g", 0.2438, 0.1217, 0.5975], ["O", "4g", 0.2836, 0.3931, 0.0591]], "relaxed_in": "r²SCAN", "starting_structure": "a calculated one from the Materials Cloud three-dimensional crystals database, as copied in the data set Massive Atomic Diversity"}, "values": {"host_band_gap_eV": 3.95, "stable_charges": [2, 1, 0], "further_charges_may_be_stable": true, "transition_levels": [{"charges": "+2/+1", "above_valence_band_eV": 2.86, "below_conduction_band_eV": 1.09}, {"charges": "+1/0", "above_valence_band_eV": 3.55, "below_conduction_band_eV": 0.4}], "formation_energy_with_fermi_level_at_valence_band_top_eV": {"+2": -4.03, "+1": -1.18, "0": 2.37}, "formation_energy_with_fermi_level_in_mid_gap_eV": -0.09, "growth_for_these_energies": {"favours_the_defect": "most", "chemical_potentials_from_elements_at_0_K_eV": {"O": -2.39}, "in_equilibrium_with": ["solid MgO from the Materials Project", "solid Mg₂Mo₃O₈ from our own calculations"]}, "opposite_growth": {"chemical_potentials_from_elements_at_0_K_eV": {"O": -1.1}, "in_equilibrium_with": ["O₂ gas at 1000 K and 1 bar"], "adds_to_formation_energy_eV": 1.29}, "unpaired_electrons": {"+2": 0, "+1": 1, "0": 0}, "capture_of_a_carrier": {"charge_before": 1, "captures": "hole", "zero_phonon_line_eV": 2.86, "relaxation_energy_eV": 1.11, "mean_phonon_energy_meV": 67, "huang_rhys_factor": 16.7, "classical_barrier_to_nonradiative_capture_eV": 0.68, "emission_peak_if_radiative_eV": 1.74, "emission_width_at_300_K_eV": 0.69}}, "ground_state": {"method": "r²SCAN", "program": "our DFT code", "energy_above_hull_meV_per_atom": 6, "magnetic_order": "none"}, "notes_on_the_results": {"notes": ["Charges from +2 to 0 were calculated, in a supercell of 96 atoms whose images lie 11.0 Å apart. There, at one mean-value k-point, away from Γ, VASP relaxed seven defect structures with PBEsol, and then, with r²SCAN, the best at each charge that the defect held. A relaxation stops, often at its first step in the second functional, once it is predicted to gain under 4 meV more in the first or 8 meV in the second, and that gain is counted. One that runs out of steps may have up to 50 meV left. The size correction (after Kumagai and Oba) uses a static permittivity of 11.3 to 19.8 by axis. Of two sites it is on the one that is lowest at a charge of +2, by 0.11 eV in PBEsol. Its other charges were started only there, and on another site its levels may differ.", "Aligned by the mean electrostatic potential, HSE06's valence-band top lies 0.74 eV below r²SCAN's, and its conduction-band bottom 0.29 eV above r²SCAN's, whose gap is 2.91 eV with the supercell's settings. Unless it is said below, a deep level stays put while those edges move, so its depth changes by that edge's shift.", "At a charge of +2, its 2 nearest Mo (at first 1.88 to 2.18 Å away) move about 0.2 Å outwards, and its nearest Mg (at first 2.04 Å away) moves about 0.3 Å outwards. At a charge of +1, with one unpaired electron and 79% of the atoms' spin on one Mo, its 2 nearest Mo (at first 1.88 to 2.18 Å away) move about 0.15 Å outwards, and its nearest Mg (at first 2.04 Å away) moves about 0.3 Å outwards. At a charge of 0, its 2 nearest Mo (at first 1.88 to 2.18 Å away) move about 0.05 Å outwards, and its nearest Mg (at first 2.04 Å away) moves about 0.15 Å outwards.", "At a charge of +1 the defect can capture a hole from the valence-band top, which frees 2.86 eV. The atoms then move, by 2.6 amu^½ Å in mass-weighted distance, and give 1.11 eV to phonons, so the emission peaks at 1.74 eV. Of that relaxation, 0.29 eV is the correction for the cell's size, mostly for the ions' polarisation beyond it. The motion and its forces are only those within the cell. By the forces that set off that motion, the phonons' mean energy is 67 meV, and so the Huang–Rhys factor is 17. That makes the band 0.64 eV wide at half its height in the cold, and 0.69 eV at 300 K. The two states' parabolas cross 0.68 eV up, which is the classical barrier to capture without light. Any error in HSE06's gap passes into these energies. Stiff modes rule the phonons' mean energy, so the Huang–Rhys factor is a lower bound. The hole is taken from its band's edge, though by this method it first traps itself in this crystal, by 0.63 eV, which would lower the zero-phonon line by as much. In our tests in GaN, this method's emission peaks were 0.15 to 0.9 eV too low.", "No run was made at a negative charge, since the search stops where PBEsol shows no level of the defect's own for more electrons, so such a state isn't ruled out.", "O₂ is taken as no richer than at 1000 K and 1 bar, and all else is at 0 K. With the Fermi level less than 2.02 eV above the valence-band top its energy is below zero, so it would form until it had pushed the Fermi level back.", "The remaining notes are on the crystal's structure and ground state.", "The crystal lies 6 meV per atom above another structure of this formula, a measured one (COD 2300504) in space group C2/m."]}, "run_times": {"this_property": ["Our DFT code, r²SCAN single point (12 atoms, 72 k-points): 7 s on 4 vCPUs (AMD EPYC).", "Our DFT code, HSE06 single point with band energies (12 atoms, 72 k-points, bands at 5 k-points): 58 s on 16 vCPUs (AMD EPYC).", "Our DFT code, r²SCAN single point with band energies (12 atoms, 160 k-points, bands at 4 k-points): 10 s on 4 vCPUs (AMD EPYC).", "Our DFT code, r²SCAN DFPT Γ-point phonons, permittivity and Born charges with their ground state (12 atoms, 108 k-points, further k-points of its own for the field's response): 21 s on 16 vCPUs (Intel Xeon).", "pydefect, finite-size charge corrections, 9 runs: 2 to 4 s each on 4 vCPUs (AMD EPYC), summing to 24 s.", "Its runs, timed or not, include those on the perfect crystal, and any on an element, but not those behind its hull of competing phases."]}}